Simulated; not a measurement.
{"material": "amorphous Mg₀.₆B₀.₄O₁.₂ on Si", "family": "amorphous insulators on silicon, germanium and other cubic channels", "design": {"channel": "Si", "host": "Mg", "guest": "B", "share": 0.4, "nitrogen": 0}, "what": "one cell of amorphous Mg₀.₆B₀.₄O₁.₂", "formula": "Mg36B24O72", "method": "Quenched from the melt with the learned potential PET-MAD, which also gave the vibrations, and relaxed with its cell in r²SCAN (our DFT code). The gap with vibrations is from one snapshot, so its difference from the gap at rest is noisy. A gap is at Γ. It passes over one filled level for every 20 anions, and up to as many empty ones that are spread over fewer than ten atoms. The optical permittivity is from r²SCAN in VASP.", "check_against_measurements": {"summary": "This method failed its check, against internal photoemission from one group on 12 channels and photoemission from seven groups on silicon. Between channels, a change in the insulator's conduction edge over the channel's valence edge was 0.68 eV off (root mean square), where 0.5 was allowed and predicting no change gives 0.70. A change of insulator was 0.69 eV off for electrons, against 0.64, and 0.87 for holes, against 0.92. Without silica, both were about twice as far off as predicting no change. Against internal photoemission, the conduction edges of insulators other than silica lay 0.5 eV too low on silicon, on average, and 0.5 eV too high on germanium. Barriers for holes were 0.7 eV too high on average, and Al₂O₃'s and HfO₂'s on silicon 0.9 to 2.3 eV too high. Nine of the alloy channels weren't compared, SiGe among them. The channel's gap, which the barrier for electrons subtracts, is unchecked, as are the density, the permittivity and the bonds.", "properties": {}}, "caveats": ["By our own rule, a cell is partly crystallised if its cations' strongest Bragg peak is over half a perfect crystal's. Glassy ones have 0.15 to 0.4 of it, and some lie between.", "The hybrid's gaps of these glasses can miss those of real films by about 2 eV either way. Silica's is 9.9 eV against a measured 8.9 (Afanas'ev and Stesmans, 2000)."], "quench_ps": 15.0, "partly_crystallised": false, "density_g_cm3": 2.37, "optical_permittivity_zz": 2.371, "gap_ev": {"r2scan": 4.257, "hse06": 5.373, "dielectric_dependent_pbe0": 7.784, "dielectric_dependent_pbe0_with_vibrations": 7.643}, "cations": {"B": {"anions_around": 3.042, "median_bond_angstrom": 1.376}, "Mg": {"anions_around": 4.778, "median_bond_angstrom": 2.034}}, "largest_force_left_ev_angstrom": 0.047, "structure_from_learned_potential": {"lattice_angstrom": [[11.718, 0.0, 0.0], [0.0, 11.718, 0.0], [0.0, 0.0, 11.718]], "sites_fractional": [["O", 0.7565, 0.223, 0.2402], ["O", 0.301, 0.277, 0.437], ["O", 0.9436, 0.9987, 0.0222], ["B", 0.6444, 0.4112, 0.7387], ["B", 0.9937, 0.4164, 0.6393], ["Mg", 0.3962, 0.7213, 0.1525], ["O", 0.3743, 0.8896, 0.507], ["O", 0.052, 0.8422, 0.8543], ["B", 0.4554, 0.6334, 0.3552], ["O", 0.9504, 0.6755, 0.9019], ["B", 0.8892, 0.2014, 0.4834], ["Mg", 0.4619, 0.3975, 0.163], ["O", 0.1307, 0.8452, 0.3192], ["B", 0.1533, 0.6706, 0.1028], ["Mg", 0.1262, 0.72, 0.63], ["O", 0.5171, 0.248, 0.2104], ["Mg", 0.2131, 0.473, 0.1789], ["Mg", 0.9727, 0.5699, 0.197], ["O", 0.9664, 0.1124, 0.482], ["B", 0.4058, 0.9943, 0.4772], ["Mg", 0.2021, 0.8891, 0.166], ["Mg", 0.6865, 0.1727, 0.6971], ["O", 0.2751, 0.2539, 0.6997], ["Mg", 0.5573, 0.4289, 0.5058], ["O", 0.0368, 0.2337, 0.8903], ["O", 0.7373, 0.6212, 0.7927], ["B", 0.6562, 0.0824, 0.9266], ["O", 0.7879, 0.19, 0.5464], ["O", 0.4366, 0.6841, 0.9852], ["O", 0.5146, 0.5716, 0.4367], ["O", 0.4095, 0.4169, 0.6031], ["O", 0.9422, 0.2052, 0.1627], ["O", 0.2469, 0.6475, 0.1666], ["O", 0.1848, 0.88, 0.6492], ["O", 0.2393, 0.2208, 0.0394], ["Mg", 0.3971, 0.3867, 0.7709], ["O", 0.3528, 0.8758, 0.2544], ["Mg", 0.9698, 0.8264, 0.0019], ["Mg", 0.2046, 0.9076, 0.9072], ["Mg", 0.3674, 0.57, 0.5282], ["Mg", 0.9255, 0.3462, 0.2681], ["O", 0.1035, 0.6947, 0.4536], ["B", 0.7345, 0.4599, 0.1199], ["Mg", 0.1284, 0.1879, 0.7479], ["O", 0.1747, 0.0306, 0.0589], ["O", 0.0618, 0.4559, 0.2773], ["O", 0.5719, 0.7422, 0.7875], ["O", 0.6599, 0.4588, 0.633], ["O", 0.736, 0.4535, 0.0026], ["B", 0.2586, 0.1056, 0.0211], ["O", 0.7385, 0.6981, 0.3538], ["Mg", 0.8363, 0.806, 0.2726], ["Mg", 0.6178, 0.9299, 0.789], ["O", 0.9699, 0.4326, 0.8862], ["Mg", 0.0332, 0.1407, 0.0336], ["Mg", 0.6514, 0.5642, 0.3163], ["O", 0.7143, 0.0799, 0.8279], ["O", 0.7525, 0.826, 0.7918], ["Mg", 0.4264, 0.2466, 0.5719], ["O", 0.0859, 0.4431, 0.577], ["O", 0.3483, 0.0664, 0.9609], ["B", 0.2721, 0.6102, 0.745], ["O", 0.7969, 0.0518, 0.1557], ["O", 0.7022, 0.4367, 0.4081], ["B", 0.0687, 0.7521, 0.3539], ["O", 0.9102, 0.2997, 0.429], ["O", 0.2998, 0.6718, 0.6439], ["O", 0.1149, 0.7772, 0.0754], ["Mg", 0.7487, 0.0151, 0.5168], ["B", 0.7517, 0.7689, 0.4459], ["O", 0.0749, 0.056, 0.6394], ["O", 0.3227, 0.4059, 0.0596], ["B", 0.6873, 0.729, 0.7927], ["Mg", 0.3723, 0.1357, 0.8044], ["O", 0.5128, 0.1776, 0.7046], ["Mg", 0.2754, 0.8113, 0.3985], ["O", 0.8902, 0.4654, 0.6259], ["Mg", 0.6506, 0.3284, 0.9267], ["O", 0.7717, 0.8828, 0.4155], ["Mg", 0.6412, 0.3142, 0.3147], ["O", 0.8897, 0.9745, 0.6068], ["B", 0.837, 0.162, 0.1852], ["B", 0.3179, 0.3071, 0.9985], ["B", 0.1539, 0.9805, 0.6925], ["O", 0.2535, 0.4719, 0.4461], ["O", 0.1588, 0.6112, 0.772], ["O", 0.3531, 0.6727, 0.3891], ["O", 0.2018, 0.0325, 0.7865], ["Mg", 0.7748, 0.5855, 0.6336], ["O", 0.6005, 0.9821, 0.9558], ["O", 0.3236, 0.7965, 0.8459], ["O", 0.5395, 0.2736, 0.4478], ["B", 0.5082, 0.0589, 0.6548], ["Mg", 0.851, 0.8283, 0.6628], ["O", 0.3822, 0.2859, 0.9055], ["B", 0.2987, 0.3829, 0.3845], ["Mg", 0.0778, 0.5594, 0.9048], ["O", 0.978, 0.7109, 0.2901], ["O", 0.4312, 0.0782, 0.5521], ["Mg", 0.4577, 0.9641, 0.0259], ["Mg", 0.7867, 0.3708, 0.5287], ["O", 0.7631, 0.7319, 0.5559], ["Mg", 0.2364, 0.3646, 0.5802], ["O", 0.7145, 0.3236, 0.7707], ["O", 0.0101, 0.3236, 0.718], ["O", 0.3494, 0.5451, 0.8001], ["O", 0.8447, 0.8563, 0.1182], ["O", 0.6224, 0.0204, 0.6227], ["O", 0.4162, 0.0345, 0.3622], ["O", 0.0913, 0.5729, 0.0708], ["O", 0.3361, 0.8464, 0.0381], ["B", 0.3672, 0.7699, 0.9497], ["B", 0.8608, 0.97, 0.096], ["B", 0.994, 0.7485, 0.8157], ["O", 0.5608, 0.4427, 0.8173], ["Mg", 0.0969, 0.5224, 0.4276], ["O", 0.5014, 0.9985, 0.1833], ["O", 0.6318, 0.4506, 0.1783], ["Mg", 0.3561, 0.846, 0.6828], ["O", 0.8351, 0.4791, 0.1803], ["O", 0.3384, 0.4006, 0.278], ["O", 0.9735, 0.7282, 0.7023], ["O", 0.4544, 0.982, 0.7352], ["O", 0.5039, 0.6436, 0.25], ["B", 0.9754, 0.0417, 0.576], ["B", 0.9989, 0.3308, 0.8393], ["O", 0.644, 0.1781, 0.9956], ["Mg", 0.4982, 0.6048, 0.849], ["B", 0.4262, 0.9654, 0.2634], ["Mg", 0.4281, 0.2095, 0.3421], ["Mg", 0.6173, 0.1289, 0.1534], ["Mg", 0.8366, 0.5387, 0.8953]]}, "structure_after_r2scan": {"lattice_angstrom": [[11.654, -0.101, 0.086], [-0.101, 11.524, 0.054], [0.086, 0.054, 11.932]], "sites_fractional": [["O", 0.7615, 0.2254, 0.2427], ["O", 0.3, 0.2695, 0.4391], ["O", 0.9395, 0.9995, 0.0208], ["B", 0.6452, 0.4121, 0.7374], ["B", 0.995, 0.4172, 0.6416], ["Mg", 0.3983, 0.7197, 0.1475], ["O", 0.376, 0.8844, 0.5072], ["O", 0.0471, 0.8436, 0.8531], ["B", 0.451, 0.6337, 0.3523], ["O", 0.9444, 0.6737, 0.9027], ["B", 0.8998, 0.2105, 0.4876], ["Mg", 0.4619, 0.3962, 0.1658], ["O", 0.1299, 0.8464, 0.3183], ["B", 0.153, 0.6703, 0.0981], ["Mg", 0.1229, 0.7161, 0.6303], ["O", 0.5197, 0.2469, 0.2127], ["Mg", 0.2126, 0.4711, 0.1783], ["Mg", 0.9723, 0.5715, 0.1958], ["O", 0.9852, 0.1301, 0.4963], ["B", 0.4118, 0.9904, 0.4777], ["Mg", 0.2024, 0.8867, 0.1659], ["Mg", 0.6921, 0.1762, 0.6992], ["O", 0.2761, 0.2527, 0.701], ["Mg", 0.5583, 0.4329, 0.5053], ["O", 0.0353, 0.2331, 0.8908], ["O", 0.7325, 0.6185, 0.791], ["B", 0.6572, 0.0805, 0.9271], ["O", 0.7956, 0.1948, 0.5475], ["O", 0.4391, 0.6805, 0.9828], ["O", 0.5117, 0.5736, 0.4327], ["O", 0.4079, 0.4179, 0.5991], ["O", 0.9468, 0.2034, 0.1635], ["O", 0.2445, 0.6496, 0.1636], ["O", 0.1859, 0.8783, 0.6541], ["O", 0.2369, 0.2224, 0.0356], ["Mg", 0.394, 0.384, 0.7647], ["O", 0.3516, 0.8771, 0.2539], ["Mg", 0.9654, 0.8252, 0.9999], ["Mg", 0.202, 0.901, 0.9117], ["Mg", 0.3632, 0.5699, 0.5249], ["Mg", 0.9239, 0.3457, 0.2652], ["O", 0.0994, 0.6942, 0.4535], ["B", 0.7315, 0.4611, 0.1196], ["Mg", 0.1292, 0.187, 0.7547], ["O", 0.1742, 0.0278, 0.0582], ["O", 0.0614, 0.4575, 0.2751], ["O", 0.5688, 0.7426, 0.7818], ["O", 0.6617, 0.4558, 0.6305], ["O", 0.7265, 0.4531, 0.0046], ["B", 0.2588, 0.1055, 0.0201], ["O", 0.7354, 0.7035, 0.3576], ["Mg", 0.8374, 0.8108, 0.2757], ["Mg", 0.6171, 0.9299, 0.789], ["O", 0.9623, 0.4307, 0.8849], ["Mg", 0.0345, 0.1415, 0.0329], ["Mg", 0.6487, 0.5691, 0.3161], ["O", 0.7153, 0.0828, 0.829], ["O", 0.7524, 0.8267, 0.7894], ["Mg", 0.4276, 0.2453, 0.5699], ["O", 0.089, 0.4459, 0.5807], ["O", 0.3515, 0.0684, 0.9633], ["B", 0.2679, 0.6072, 0.745], ["O", 0.7955, 0.0505, 0.1584], ["O", 0.7048, 0.4418, 0.4059], ["B", 0.0661, 0.7517, 0.3548], ["O", 0.9155, 0.3079, 0.4266], ["O", 0.2968, 0.6682, 0.6435], ["O", 0.1148, 0.7786, 0.0692], ["Mg", 0.7507, 0.02, 0.5174], ["B", 0.7526, 0.774, 0.4476], ["O", 0.0768, 0.0555, 0.6518], ["O", 0.3282, 0.4065, 0.0602], ["B", 0.6846, 0.7285, 0.7893], ["Mg", 0.3728, 0.1315, 0.8045], ["O", 0.5146, 0.1805, 0.7017], ["Mg", 0.2732, 0.8122, 0.3978], ["O", 0.8918, 0.4651, 0.6244], ["Mg", 0.6421, 0.3281, 0.9249], ["O", 0.7751, 0.89, 0.4159], ["Mg", 0.6431, 0.3174, 0.3142], ["O", 0.8923, 0.9797, 0.6017], ["B", 0.8397, 0.1615, 0.1869], ["B", 0.3201, 0.3095, 0.9962], ["B", 0.1558, 0.9782, 0.7005], ["O", 0.2504, 0.4661, 0.4424], ["O", 0.1544, 0.6103, 0.7738], ["O", 0.3477, 0.6709, 0.386], ["O", 0.2053, 0.0295, 0.7929], ["Mg", 0.7794, 0.5878, 0.6353], ["O", 0.6011, 0.9766, 0.9538], ["O", 0.323, 0.7926, 0.8482], ["O", 0.5394, 0.2767, 0.4449], ["B", 0.5112, 0.0596, 0.6544], ["Mg", 0.8528, 0.8328, 0.6627], ["O", 0.3836, 0.2883, 0.9037], ["B", 0.2947, 0.3756, 0.3835], ["Mg", 0.0725, 0.5579, 0.906], ["O", 0.9755, 0.71, 0.292], ["O", 0.4378, 0.0753, 0.5513], ["Mg", 0.4595, 0.9669, 0.0295], ["Mg", 0.7884, 0.3753, 0.5234], ["O", 0.7656, 0.7359, 0.5557], ["Mg", 0.2351, 0.3592, 0.5786], ["O", 0.7177, 0.3286, 0.7751], ["O", 0.0091, 0.3232, 0.72], ["O", 0.3445, 0.5418, 0.7992], ["O", 0.8431, 0.8526, 0.1203], ["O", 0.6271, 0.0224, 0.626], ["O", 0.4259, 0.0311, 0.3641], ["O", 0.0907, 0.5707, 0.0681], ["O", 0.3398, 0.8441, 0.0371], ["B", 0.3696, 0.7672, 0.9489], ["B", 0.8583, 0.9687, 0.0965], ["B", 0.9889, 0.7477, 0.816], ["O", 0.5574, 0.4417, 0.8114], ["Mg", 0.093, 0.5175, 0.4266], ["O", 0.5062, 0.9977, 0.1836], ["O", 0.6306, 0.4539, 0.1827], ["Mg", 0.3563, 0.8427, 0.6839], ["O", 0.8354, 0.4787, 0.1732], ["O", 0.3328, 0.3907, 0.2765], ["O", 0.969, 0.7262, 0.7046], ["O", 0.4547, 0.9815, 0.7344], ["O", 0.5004, 0.6433, 0.2479], ["B", 0.9825, 0.0493, 0.5823], ["B", 0.9949, 0.3295, 0.8388], ["O", 0.6439, 0.1758, 0.997], ["Mg", 0.4945, 0.6024, 0.8463], ["B", 0.4302, 0.9646, 0.2643], ["Mg", 0.4288, 0.2088, 0.3431], ["Mg", 0.6212, 0.1304, 0.1549], ["Mg", 0.8292, 0.5362, 0.8955]]}, "run_times": ["r²SCAN and HSE06 on the channel's crystal in our DFT code (8 atoms): 26 s on 16 vCPUs (Intel Xeon).", "melt, quench and vibrations of the glass with PET-MAD, 6 runs (132 atoms): 3,853 to 4,611 s each on 4 vCPUs (AMD EPYC).", "r²SCAN relaxation of the glass in our DFT code, 6 runs (132 atoms): 146 to 517 s each on 16 vCPUs (AMD EPYC, Intel Xeon).", "levels of the glass in our DFT code, once with HSE06 and twice with dielectric-dependent PBE0, 6 runs (132 atoms): 343 to 592 s each on 16 vCPUs (Intel Xeon).", "melt and quench of the insulator on the channel with PET-MAD, 10 runs (247 atoms): 493 to 1,513 s each on 16 vCPUs (AMD EPYC, Intel Xeon).", "r²SCAN relaxation of the stack in our DFT code, 10 runs (247 atoms): 98 to 249 s each on 16 vCPUs (AMD EPYC, Intel Xeon)."]}